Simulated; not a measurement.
{"formula": "Ba2Pd4In5", "space_group": "Fmmm", "property": "optical response and colour of a metal", "method": {"name": "r²SCAN", "program": "dft", "known_error": "In our tests on 21 metals, its reflectance near 633 nm missed the measured one by 4 percentage points in the median, but by 19 to 28 in copper, TiN and AuAl₂, and in an earlier test by 38 in VN."}, "notes": ["The spectrum is that of independent particles, without local fields or spin–orbit coupling. The free electrons' damping isn't calculated, but taken as 0.1 eV. The transitions between bands are smeared by 0.1 eV, and their lifetimes, which would smooth peaks and dips, are left out.", "A reflectance is a flat surface's at normal incidence, and the colour is that of its mirror reflection in daylight. They and ε are means over polarisations. The film is free-standing and has that mean ε, and the sunlight is AM1.5G. The sphere is far smaller than the wavelength, and a value for a range is a mean over photon energy.", "The lowest plasmon is taken as the first energy at which ε₁ rises through zero with an ε₂ under 2, or under 5 if that zero is sharp. The strongest peak of energy loss can lie far higher. Over 8 eV ε₁ often grazes zero, so the plasmon can be many eV wide, and another zero could have counted. Its energy hasn't been tested against measurement."], "structure": {"cell": {"a": 6.272, "b": 11.294, "c": 15.696}, "sites": [["Ba", "8i", 0, 0, 0.355], ["Pd", "16m", 0, 0.1511, 0.1297], ["In", "4a", 0, 0, 0], ["In", "8e", 0.25, 0.25, 0], ["In", "8f", 0.25, 0.25, 0.25]], "relaxed_in": "r²SCAN", "starting_structure": "a calculated one from the Alexandria database"}, "values": {"unscreened_plasma_energy_of_free_electrons_eV": 3.93, "least_unscreened_plasma_energy_over_polarisations_eV": 3.5, "polarisation_of_plasmon_and_onset": "along c", "lowest_plasmon_eV": 10.43, "interband_onset_eV": null, "reflectance_percent": {"450 nm": 43, "550 nm": 54, "633 nm": 68, "650 nm": 69}, "permittivity_at_633_nm": {"ε1": -9.6, "ε2": 9.4}, "interband_ε2": {"0.5 eV": 95, "0.75 eV": 52, "1 eV": 30, "1.25 eV": 22, "1.5 eV": 17, "2 eV": 8.6, "3 eV": 8.4, "5 eV": 4.4}, "plasmonic_quality_−ε1/ε2_at_633_nm": 1.0, "colour_CIELAB": {"L*": 80, "a*": 7, "b*": 14, "C*": 15}, "sunlight_absorbed_by_an_opaque_piece_percent": 36, "daylight_through_a_10_nm_film_percent": 46, "width_of_hyperbolic_range_eV": 0.0, "absorption_of_a_small_sphere_in_water_um2_per_um3": {"400 to 700 nm": 28, "700 to 1350 nm": 5.5}, "mean_interband_ε2_from_800_to_2500_nm": 38}, "ground_state": {"method": "r²SCAN", "program": "dft", "energy_above_hull_meV_per_atom": 75, "magnetic_order": "none"}, "notes_on_the_results": {"notes": ["The free electrons' plasma energy is 3.93 eV (3.9 along a, 3.5 along b and 4.3 along c). The plasmon is given for light polarised along c, where the crystal conducts best. With the transitions between bands, the lowest plasmon lies at 10.43 eV, where that polarisation's ε₁ rises through zero and ε₂, with the free electrons' part, is 1.1.", "For light polarised along c, the ε₂ of the transitions between bands is already over 1 at 0.3 eV, the lowest energy that is looked at, so no onset is given. A clear window, in which it stays under 1 just above the plasmon, is looked for only where the plasmon lies under 5 eV.", "At 633 nm, by axis, ε is −8.9 + 11i along a, −7.2 + 9.2i along b and −13 + 7.8i along c. Depending on the polarisation, it reflects 65% along a, 62% along b and 77% along c, a contrast of 15 points.", "The absorption of a small sphere of it in water has no strong, clear peak between 0.5 and 5 eV, but rises to 84 μm² per μm³ by 5 eV. The sphere's plasmon needs ε₁ near −3.5 and a small ε₂.", "From 2.45 eV to 3.52 eV, ε₁ is negative for one polarisation and positive for another, and that is the widest of several such stretches. But to count as hyperbolic it has to be larger in size than ε₂ in both, and no such range is 0.05 eV wide. Within that stretch it comes nearest at 2.68 eV, where ε is −2.5 + 10i along a, 1.4 + 7.5i along b and −1.9 + 7.0i along c."]}, "run_times": {"this_property": ["r²SCAN single point with independent-particle optics (11 atoms, 240 k-points, 120-point k-mesh for the optics, 189 bands, k·p interpolation between the k-points): 2.1 min on 4 vCPUs (AMD EPYC)."]}}